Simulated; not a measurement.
{"formula": "Sc2GeN", "space_group": "R-3m", "property": "electric field gradients and quadrupole couplings", "method": {"name": "r²SCAN", "program": "dft", "known_error": "In our tests on 74 crystals, 83 quadrupole couplings of various elements lay typically 10% from the measured ones, and within 25% four times in five, though small ones can be far off."}, "notes": ["The gradients are for atoms at rest. Vzz is the tensor's principal value of largest size. A coupling is the size of eQVzz/h, for the isotope's tabulated quadrupole moment Q (Stone, IAEA, INDC(NDS)-0833, 2021)."], "caution": "Some of these results are doubtful; see the notes after them.", "values": {"sites": {"Sc": {"Vzz_1e21_V_per_m2": 0.26, "asymmetry": 0.0, "Vzz_axis": "along c", "isotope": "45Sc", "quadrupole_coupling_size_MHz": 1.38, "highest_NQR_line_MHz": 0.295}, "Ge": {"Vzz_1e21_V_per_m2": -24.1, "asymmetry": 0.0, "isotope": "73Ge", "quadrupole_coupling_size_MHz": 114, "highest_NQR_line_MHz": 19.1}, "N": {"Vzz_1e21_V_per_m2": 0.08, "asymmetry": 0.0, "isotope": "14N", "quadrupole_coupling_size_MHz": 0.04, "highest_NQR_line_MHz": 0.03}}}, "structure": {"cell": {"a": 3.245, "c": 20.168}, "sites": [["Sc", "6c", 0, 0, 0.2271], ["Ge", "3a", 0, 0, 0], ["N", "3b", 0, 0, 0.5]], "relaxed_in": "r²SCAN", "starting_structure": "a guess, made by putting other elements into a known structure and scaling its cell"}, "ground_state": {"method": "r²SCAN", "program": "dft", "energy_above_hull_meV_per_atom": 115, "magnetic_order": "none"}, "notes_on_the_results": {"notes": ["At Ge and N, a coarser mesh of k-points may change the gradient by up to a quarter, or by 0.04 × 10²¹ V/m² where it is small."]}, "run_times": {"this_property": ["r²SCAN single point with electric field gradients (4 atoms, 17,150 k-points): 10 s on 16 vCPUs (AMD EPYC).", "r²SCAN single point with electric field gradients (4 atoms, 6,250 k-points): 19 s on 4 vCPUs (AMD EPYC).", "Together these used 3.9 vCPU-minutes."]}}